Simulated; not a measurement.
{"formula": "Cr3SnS8", "space_group": "R-3m", "property": "magnetic ground state among collinear orders", "method": {"name": "r²SCAN", "program": "dft", "known_error": "On metals of V to Ni other than oxides and halides in our tests, it told rightly whether a magnet has a net moment or is an antiferromagnet in 82 of 96, made strong magnets' net moments 14% too large on average, and gave moments to 13 of 22 that have no magnetic order. Its competing phases and elements may have used any of our builds. Put on one zero, their energies agreed within 0.13 meV per atom in nine of ten, but about one magnetic run in fifty ended in another state."}, "notes": ["The moments are spins alone, and a site's is that within a sphere whose radius is about 0.4 of its atom's shortest bond.", "A label such as S1 counts that element's sites, in the structure's order.", "The values with spin–orbit coupling rest on a further run, with no atom moved and the spins started along c. All the others leave it out.", "The polarisation is averaged over about 0.1 eV.", "Moments that are too large can reverse the polarisation's sign, as they do in iron.", "In our tests r²SCAN made most magnetic metals' net moments too large, a few by over half. A weak moment can be several times too large, and even a large one may not be real.", "Without a U, r²SCAN can turn an insulating sulfide or selenide with moments into a metal, as r²SCAN did GaV₄S₈ in our tests, though most such metals had no gap in HSE06 either."], "caution": "Some of these results are doubtful; see the notes after them.", "structure": {"cell": {"a": 6.753, "c": 18.147}, "sites": [["Cr", "9d", 0.5, 0, 0.5], ["Sn", "3a", 0, 0, 0], ["S", "6c", 0, 0, 0.2407], ["S", "18h", 0.1675, 0.8325, 0.5754]], "relaxed_in": "r²SCAN", "starting_structure": "a calculated one from the Materials Project"}, "values": {"magnetic_order": "ferromagnetic", "kind_of_order_is_decided_in_this_method": false, "net_moment_μB_per_formula_unit": 6.27, "magnetisation_T": 0.31, "site_moments_μB": {"Cr": 2.5, "Sn": 0.05, "S1": -0.25, "S2": -0.2}, "spin_polarisation_at_fermi_level_percent": 71, "with_spin_orbit": {"sizes_of_spin_moments_μB": {"Cr": 2.5, "S": 0.2}, "net_spin_moment_μB_per_formula_unit": 6.44}, "without_it_on_the_same_k_points": {"sizes_of_spin_moments_μB": {"Cr": 2.5, "S": 0.2}, "net_spin_moment_μB_per_formula_unit": 6.44}, "list_of_orders": [{"order": "parallel spins", "energy_meV_per_magnetic_atom": 0}, {"order": "spins opposed in none of the Cr–Cr pairs at 3.38 Å and all at 6.36 Å", "energy_meV_per_magnetic_atom": 2.1}, {"order": "spins opposed in 2/3 of the Cr–Cr pairs at 3.38 Å and 2/3 at 6.36 Å", "energy_meV_per_magnetic_atom": 52}, {"order": "spins opposed in 1/3 of the Cr–Cr pairs at 3.38 Å and 5/6 at 6.36 Å", "energy_meV_per_magnetic_atom": 58}]}, "ground_state": {"method": "r²SCAN", "program": "dft", "energy_above_hull_meV_per_atom": 138}, "notes_on_the_results": {"notes": ["By their coarse meshes of k-points, the list's energies can be several meV off.", "The magnetic order is undecided, since the lowest states are too close to rank with confidence. One of them has opposed spins and no net moment, and the values are for another.", "This is the lowest state found from nine collinear starts. The list's distances and energies, per Cr, are from rougher runs with fewer k-points, on the structure relaxed from parallel spins. With the two compared states relaxed and with the full k-points, the best other state lies 1.3 meV per Cr higher. The list leaves out further states, from +59 up.", "It isn't a half-metal: the minority spin has a gap of 0.08 eV, but the Fermi level lies 0.21 eV below it."]}}